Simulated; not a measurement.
{"formula": "ZrNb3O6", "space_group": "R-3", "property": "electronic permittivity and Born charges", "method": {"name": "HSE06 perturbation theory, with the ions held, on the structure from r²SCAN", "program": "dft", "known_error": "In our tests of HSE06 on 19 crystals without moments, the electronic permittivity was typically 2% from the measured one, and at worst 35% too low."}, "notes": ["Those differ slightly, which adds to the error of any difference between the runs, and can by itself fail a check.", "The indices and the reflectance, at normal incidence, hold well below the gap and above the vibrations, and the polarisability is by Clausius and Mossotti's relation. A single permittivity is a mean over directions, and the single index and the reflectance follow from the mean electronic permittivity. The principal indices are listed lowest first, and the birefringence is their spread.", "Tensors have x along a and y in the plane of a and b, and a Born tensor is that of the atom at its site's listed position, with a row for each direction of the field. An element's sites are numbered in the structure's order.", "The structure's stability wasn't tested in HSE06.", "The remaining notes are on the crystal's structure and ground state.", "The gap in r²SCAN is typically 20 to 30% too narrow, by our tests."], "caution": "Some of these results are doubtful; see the notes after them.", "structure": {"cell": {"a": 8.179, "c": 14.559}, "sites": [["Zr", "6c", 0, 0, 0.2232], ["Nb", "18f", 0.0217, 0.2094, 0.4224], ["O", "18f", 0.0219, 0.2042, 0.6722], ["O", "18f", 0.0799, 0.503, 0.8302]], "relaxed_in": "r²SCAN", "starting_structure": "a guess, made by putting other elements into another crystal's structure, and relaxing or resizing it with learned potentials"}, "values": {"electronic_permittivity": 5.82, "refractive_index": 2.41, "principal_refractive_indices": [2.403, 2.403, 2.433], "birefringence": 0.03, "reflectance_below_the_gap": 0.171, "electronic_polarisability_Å3_per_formula_unit": 20.7, "electronic_permittivity_tensor": [[5.77, 0, 0], [0, 5.77, 0], [0, 0, 5.92]], "born_charges_e": [{"site": "Zr", "mean": 6.08, "tensor": [[6.59, 0.08, 0], [-0.08, 6.59, 0], [0, 0, 5.07]]}, {"site": "Nb", "mean": 2.92, "tensor": [[2.09, 0.22, -0.47], [0.35, 3.53, -0.09], [-0.58, -0.41, 3.14]]}, {"site": "O1", "mean": -2.4, "tensor": [[-2.31, 0.91, 1.08], [0.8, -1.53, -0.62], [1.02, -0.49, -3.37]]}, {"site": "O2", "mean": -2.54, "tensor": [[-4.19, -1.77, -0.77], [-1.72, -1.98, -0.65], [-0.91, -0.88, -1.46]]}]}, "ground_state": {"method": "r²SCAN", "program": "dft", "energy_above_hull_meV_per_atom": 0, "magnetic_order": "none"}, "notes_on_the_results": {"notes": ["The field's k-mesh was a little too coarse. So HSE06's response is corrected by two thirds of the change that r²SCAN shows from that mesh to a converged one, since HSE06's electronic permittivity changed by about that share in our tests. Uncorrected, the mean electronic permittivity is 5.79.", "Where the gap without exact exchange is narrow or closed, as it is here, HSE06's electronic permittivity can be far off."]}, "run_times": {"this_property": ["HSE06 single point (20 atoms, 32 k-points): 19 s on 16 vCPUs (AMD EPYC).", "HSE06 DFPT permittivity and Born charges with their ground state (20 atoms, 32 k-points): 17 min on 32 vCPUs (AMD EPYC).", "r²SCAN DFPT permittivity and Born charges with their ground state (20 atoms, 32 k-points): 98 s on 16 vCPUs (AMD EPYC).", "r²SCAN DFPT permittivity and Born charges with their ground state (20 atoms, 80 k-points, further k-points of its own for the field's response): 25 s on 16 vCPUs (AMD EPYC).", "Together these used 9.5 vCPU-hours."]}}